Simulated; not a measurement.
{"formula": "TlSe", "space_group": "I4/mcm", "property": "relaxed structure and ground state", "method": {"name": "PBE", "program": "VASP 6.6.1", "in_general": "The crystal is relaxed with density functional theory in VASP, a plane-wave PAW code, using PBE, a GGA functional, with spin. DFT starts from a learned potential's guess (PET-MAD or PET-OMat) where that lies near the starting structure, and from the starting structure too where the guess goes far. A few collinear magnetic orders are tried wherever a moment survives, and the relaxation keeps the starting symmetry unless such an order lowers it. All this is at 0 K, for perfectly ordered crystals, without zero-point energy, spin–orbit coupling, a Hubbard U or long-range dispersion forces. VASP gives the energies, forces and stresses, and our own optimiser moves the atoms and the cell, with the stress corrected for the finite cutoff.", "caveats": ["Spin–orbit coupling, which is left out, may narrow or close this gap. In our tests on 202 insulators with thallium, pooled over methods from PBE and r²SCAN to hybrids and G₀W₀, it took 0.15 eV off the gap in the median, and up to 1.0."]}, "values": {"volume_Å3_per_atom": 30.45, "density_g_per_cm3": 7.73, "formation_energy_eV_per_atom": -0.27, "band_gap_eV": 0.2, "least_direct_gap_eV": 0.72, "magnetic_order": "none"}, "structure": {"cell": {"a": 8.254, "c": 7.152}, "sites": [["Tl", "4a", 0, 0, 0.25], ["Tl", "4b", 0, 0.5, 0.25], ["Se", "8h", 0.1769, 0.6769, 0]], "relaxed_in": "PBE", "starting_structure": "a measured one from the Crystallography Open Database", "before_relaxation": {"space_group": "I4/mcm", "cell": {"a": 8.02, "c": 6.971}, "sites": [["Tl", "4a", 0, 0, 0.25], ["Tl", "4b", 0, 0.5, 0.25], ["Se", "8h", 0.1784, 0.6784, 0]]}}, "measured": ["Measured at an unlisted temperature: a = 8.020 Å and c = 6.971 Å (Bradtmöller et al., Zeitschrift für anorganische und allgemeine Chemie 620, 1073, 1994; COD 1523293). The relaxed volume is 8.7% larger. In the measured cell, the relaxed fractional coordinates put every atom within 0.02 Å of its measured place."], "notes_on_the_results": {"notes": ["Relaxed TlSe: space group I4/mcm, 8 atoms in the primitive cell, 30.45 Å³ per atom, 7.73 g/cm³", "Neighbours: Tl1 has 8 Se at 3.53 Å and 2 Tl at 3.58 Å. Tl2 has 4 Se at 2.73 Å [TlSe₄ tetrahedron, angles 98 to 115°]. Se has 6 Tl (2 at 2.73 and 4 at 3.53 Å, the nearest two 82° apart).", "Formation energy: −0.270 eV per atom, from hcp Tl (space group P6_3/mmc) and trigonal Se (space group P3_121).", "Magnetism: no moments survive from a start with parallel spins.", "Band gap (PBE): 0.20 eV, indirect, from the zone-boundary point k = (1, 0, 0) to a point near k = (0.5, 0.5, 0.26). The least direct gap is 0.72 eV, at a point near k = (0, 0, 0.86). Spin–orbit coupling, which is left out, may narrow or close this gap. In our tests on 202 insulators with thallium, pooled over methods from PBE and r²SCAN to hybrids and G₀W₀, it took 0.15 eV off the gap in the median, and up to 1.0. Here k is in the reciprocal axes of the conventional cell."]}, "run_times": {"this_calculation": ["VASP, PBE single point (8 atoms, 3×3×3 k-mesh, spin-polarised, light settings): 19 s on 16 vCPUs (AMD EPYC).", "The learned potential PET-OMat, finite-difference Hessian to precondition DFT's relaxation, 3 runs (8 atoms): 10 to 11 s each on 4 vCPUs (AMD EPYC), summing to 31 s.", "VASP, PBE relaxation, 3 runs (8 atoms): from 47 s (3×3×3 k-mesh, 4 steps) to 2.0 min (5×5×5 k-mesh, 3 steps) on 16 vCPUs, summing to 4.0 min.", "VASP, PBE single point with band energies (8 atoms, 5×5×5 k-mesh, bands at 154 k-points): 2.4 min on 16 vCPUs (AMD EPYC).", "Together these used 1.8 vCPU-hours."]}}